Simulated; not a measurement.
{"series": "Defects on O's site in MgO, at a charge of 0, as scatterers of heat", "what_changes": "the guest", "about": "These values are gathered from the members' own records, and the series may have further members that aren't given here. A pair of members is compared in the methods that have both. The methods disagree on it if two put it in opposite orders, each by more than any stated margin, and it's otherwise too close to tell if one is within that margin. Signs are counted likewise. A percentage is null where the mean size is within the margin. Agreement between methods doesn't show that they're right.", "quantities": [{"quantity": "the thermal resistivity that 1e20 defects per cm³ add at 300 K, in m K/kW", "methods_and_checks": ["Each value is from VASP's force constants in that method, our T-matrix for one defect, and phono3py's Boltzmann equation, with our own sum over the three lowest branches. HSE06 and PBEsol take part of their force constants from r²SCAN, so the three aren't independent. Scattering by free carriers is left out, and for dopants that give them the measured added resistivity is typically four times r²SCAN's. For other impurities r²SCAN's is typically off by a factor of 1.6, either way. Both missed our pass mark of 1.5. Defects nearly always lower the conductivity, so the tally of signs says little here."], "members": [{"member": "a vacancy", "r²SCAN": 1.58, "HSE06": 1.6, "PBEsol": 1.74}, {"member": "B", "r²SCAN": 3.69, "HSE06": 3.52, "PBEsol": 3.86}, {"member": "C", "r²SCAN": 4.07, "HSE06": 3.92, "PBEsol": 4.7}, {"member": "N", "r²SCAN": 4.41, "HSE06": 3.89}, {"member": "P", "r²SCAN": 12.6, "HSE06": 11.9, "PBEsol": 14.3}, {"member": "S", "r²SCAN": 5.75, "HSE06": 5.61, "PBEsol": 6.12}, {"member": "As", "r²SCAN": 13.5, "HSE06": 13.4, "PBEsol": 14.3}, {"member": "Se", "r²SCAN": 9.4, "HSE06": 9.25, "PBEsol": 9.85}], "agreement": {"all methods": {"on_each_member's_sign": {"agree": 8, "disagree": 0}, "on_each_pair's_order": {"agree": 26, "disagree": 1, "too_close_to_tell": 1}}, "HSE06 against r²SCAN": {"on_each_member's_sign": {"agree": 8, "disagree": 0}, "on_each_pair's_order": {"agree": 27, "disagree": 1}, "mean_difference": -0.239, "mean_absolute_difference_as_percent_of_the_mean_size": 3.5, "mean_absolute_difference_in_changes_between_members_as_percent_of_their_mean_size": 5.0}, "PBEsol against r²SCAN": {"on_each_member's_sign": {"agree": 7, "disagree": 0}, "on_each_pair's_order": {"agree": 20, "disagree": 0, "too_close_to_tell": 1}, "mean_difference": 0.611, "mean_absolute_difference_as_percent_of_the_mean_size": 8.5, "mean_absolute_difference_in_changes_between_members_as_percent_of_their_mean_size": 10.4}}}, {"quantity": "the fall in the conductivity, as a mean over directions, at 300 K with 1e20 defects per cm³, in per cent", "methods_and_checks": ["Each value is from VASP's force constants in that method, our T-matrix for one defect, and phono3py's Boltzmann equation, with our own sum over the three lowest branches. HSE06 and PBEsol take part of their force constants from r²SCAN, so the three aren't independent. Scattering by free carriers is left out, and for dopants that give them the measured added resistivity is typically four times r²SCAN's. For other impurities r²SCAN's is typically off by a factor of 1.6, either way. Both missed our pass mark of 1.5. Defects nearly always lower the conductivity, so the tally of signs says little here."], "members": [{"member": "a vacancy", "r²SCAN": 7.4, "HSE06": 7.6, "PBEsol": 8.1}, {"member": "B", "r²SCAN": 15.7, "HSE06": 15.3, "PBEsol": 16.3}, {"member": "C", "r²SCAN": 17.0, "HSE06": 16.7, "PBEsol": 19.2}, {"member": "N", "r²SCAN": 18.2, "HSE06": 16.6}, {"member": "P", "r²SCAN": 38.8, "HSE06": 37.8, "PBEsol": 42.0}, {"member": "S", "r²SCAN": 22.4, "HSE06": 22.3, "PBEsol": 23.6}, {"member": "As", "r²SCAN": 40.4, "HSE06": 40.8, "PBEsol": 42.0}, {"member": "Se", "r²SCAN": 32.1, "HSE06": 32.1, "PBEsol": 33.2}], "agreement": {"margin": 1.0, "all methods": {"on_each_member's_sign": {"agree": 8, "disagree": 0}, "on_each_pair's_order": {"agree": 26, "disagree": 0, "too_close_to_tell": 2}}, "HSE06 against r²SCAN": {"on_each_member's_sign": {"agree": 8, "disagree": 0}, "on_each_pair's_order": {"agree": 27, "disagree": 0, "too_close_to_tell": 1}, "mean_difference": -0.35, "mean_absolute_difference_as_percent_of_the_mean_size": 2.1, "mean_absolute_difference_in_changes_between_members_as_percent_of_their_mean_size": 5.4}, "PBEsol against r²SCAN": {"on_each_member's_sign": {"agree": 7, "disagree": 0}, "on_each_pair's_order": {"agree": 20, "disagree": 0, "too_close_to_tell": 1}, "mean_difference": 1.51, "mean_absolute_difference_as_percent_of_the_mean_size": 6.1, "mean_absolute_difference_in_changes_between_members_as_percent_of_their_mean_size": 7.0}}}, {"quantity": "the guest's mean stiffness against being moved alone, as a change in per cent from that of the atom that it replaces", "methods_and_checks": ["Each value is from VASP's force constants in that method, our T-matrix for one defect, and phono3py's Boltzmann equation, with our own sum over the three lowest branches. HSE06 and PBEsol take part of their force constants from r²SCAN, so the three aren't independent. Scattering by free carriers is left out, and for dopants that give them the measured added resistivity is typically four times r²SCAN's. For other impurities r²SCAN's is typically off by a factor of 1.6, either way. Both missed our pass mark of 1.5."], "members": [{"member": "B", "r²SCAN": 10.0, "HSE06": 9.0, "PBEsol": 12.0}, {"member": "C", "r²SCAN": 16.0, "HSE06": 11.0, "PBEsol": 13.0}, {"member": "N", "r²SCAN": 11.0, "HSE06": 7.0}, {"member": "P", "r²SCAN": 65.0, "HSE06": 60.0, "PBEsol": 64.0}, {"member": "S", "r²SCAN": 70.0, "HSE06": 62.0, "PBEsol": 65.0}, {"member": "As", "r²SCAN": 72.0, "HSE06": 66.0, "PBEsol": 70.0}, {"member": "Se", "r²SCAN": 88.0, "HSE06": 83.0, "PBEsol": 87.0}], "agreement": {"margin": 2.0, "all methods": {"on_each_member's_sign": {"agree": 7, "disagree": 0}, "on_each_pair's_order": {"agree": 17, "disagree": 0, "too_close_to_tell": 4}}, "HSE06 against r²SCAN": {"on_each_member's_sign": {"agree": 7, "disagree": 0}, "on_each_pair's_order": {"agree": 17, "disagree": 0, "too_close_to_tell": 4}, "mean_difference": -4.86, "mean_absolute_difference_as_percent_of_the_mean_size": 10.2, "mean_absolute_difference_in_changes_between_members_as_percent_of_their_mean_size": 6.1}, "PBEsol against r²SCAN": {"on_each_member's_sign": {"agree": 6, "disagree": 0}, "on_each_pair's_order": {"agree": 12, "disagree": 0, "too_close_to_tell": 3}, "mean_difference": -1.67, "mean_absolute_difference_as_percent_of_the_mean_size": 4.4, "mean_absolute_difference_in_changes_between_members_as_percent_of_their_mean_size": 7.5}}}]}